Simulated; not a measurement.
{"formula": "K3AgF7", "space_group": "Cm", "property": "magnetocrystalline anisotropy and orbital moments", "method": {"name": "r²SCAN with spin–orbit coupling, by second variation with a local stand-in for r²SCAN's exchange–correlation kernel in the spins' response", "program": "dft", "known_error": "Our tests hardly cover such a crystal, and so don't give its error."}, "notes": ["These values belong to the calculated collinear order, which may well not be the real one, and another order would have others.", "Orbital moments are means over a site's atoms, within atomic spheres, in second variation, and positive where parallel to the atom's spin.", "With 4d and 5d ions we have set three insulators against measurements, whose sizes are uncertain by a factor of two or three. For SrRu₂O₆ and NaOsO₃ r²SCAN gave the measured easy axis, but a smaller size, by up to about five times, or fifteen with canting left out. For (NH₄)₂ReF₆, with rubidium standing in for its ammonium, it gave about twice the size that a powder's susceptibility suggests, and the other sign.", "The finest k-mesh has 800 points, with 108 empty bands and a smearing of 0.05 eV.", "The anisotropy is for 0 K, and includes the dipolar energy. We haven't tested the orbital moments against measurements.", "An element's sites are numbered as they come in the structure.", "The remaining notes are on the crystal's structure and ground state.", "r²SCAN can choose the wrong magnetic order, or give one to a crystal that really has none."], "caution": "Some of these results are doubtful; see the notes after them.", "structure": {"cell": {"a": 7.235, "b": 7.674, "c": 7.046, "beta": 108.97}, "sites": [["K", "2a", 0, 0, 0], ["K", "4b", 0.1108, 0.2631, 0.549], ["Ag", "2a", 0.4976, 0, 0.0626], ["F", "2a", 0.3763, 0, 0.3029], ["F", "2a", 0.6071, 0, 0.8208], ["F", "2a", 0.9078, 0, 0.6146], ["F", "4b", 0.1755, 0.3208, 0.2029], ["F", "4b", 0.3177, 0.1765, 0.9188]], "relaxed_in": "r²SCAN", "starting_structure": "a calculated one from the Alexandria database"}, "values": {"anisotropy_constant_MJ_per_m3": 0.17, "anisotropy_energy_meV_per_magnetic_atom": 0.2, "easy_axis": "[−0.48 0 1]", "direction_is_clear_of_the_known_error": null, "spin_magnetisation_T": 0.06, "orbital_moments_μB": {"spins along [−0.48 0 1]": {"Ag": 0.004, "F1": 0.0, "F2": 0.0}, "spins along b": {"Ag": 0.068, "F1": -0.004, "F2": -0.004}}}, "ground_state": {"method": "r²SCAN", "program": "dft", "energy_above_hull_meV_per_atom": 43, "magnetic_order": "ferromagnetic", "kind_of_order_is_decided_in_this_method": false}, "notes_on_the_results": {"notes": ["These values may be far off, even in sign, since it is an insulator whose Ag has 4 of one spin's d orbitals, and 3 of the other's, over 80% full.", "Spin–orbit coupling is added to the collinear state by second variation. In r²SCAN the spin moments within atomic spheres are Ag 0.37, F1 0.21, F2 0.25, F4 0.03 μB. Without spin–orbit coupling, and on a rough k-mesh, the gap is about 0.8 eV.", "The easiest direction comes out as [−0.48 0 1]. Spins along b cost 0.199 meV per magnetic atom more, and along [1 0 0.73], the hardest, 0.203. The barrier between the first two is K = 0.172 MJ/m³, to within about 0.001 from the k-points and their smearing. In our tests on insulators semilocal functionals have missed by as much as this K, so which direction is easiest is in some doubt.", "In meV per magnetic atom, the energy along b less that along [−0.48 0 1] is made of +0.196 from spin–orbit coupling in second variation and +0.003 from the dipolar fields of every atom's moment, an anion's too (without a sample's shape). Half the change in each element's spin–orbit energy is K +0.000, Ag +0.221, F −0.014. That splits what two elements cause together equally between them, and would add up to the first part if second order were exact.", "The anisotropy field 2|K|/M would be 6.9 T and the hardness 7.39, but no field, magnetic hardness or energy product is given as a value where μ₀M is under 0.2 T.", "The remaining notes are on the crystal's structure and ground state.", "The crystal's relaxation moved far from the starting structure.", "The magnetic order is undecided, since the lowest states are too close to rank with confidence.", "Without a U, the gap in r²SCAN of a compound with moments on an open d shell can be several times too narrow."]}, "run_times": {"this_property": ["r²SCAN single point with force-theorem magnetic anisotropy, 2 runs (11 atoms, 100 k-points, spin-polarised): 45 s and 75 s (800-point k-mesh for the non-self-consistent bands) on 16 vCPUs.", "pymatgen, Ewald sums of magnetic dipoles: 1 s on 4 vCPUs (AMD EPYC).", "Together these used 32 vCPU-minutes."]}}